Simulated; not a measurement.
{"formula": "K2InPuO6", "space_group": "Fm-3m", "property": "altermagnetism and spin splitting", "method": {"name": "r²SCAN+U (U = 1 eV on Pu)", "program": "dft", "known_error": "Its classing of a given order agreed with a second analysis for all 137 antiferromagnets in our tests, so it is as sure as the calculated order and structure."}, "notes": ["The values leave out spin–orbit coupling.", "The remaining notes are on the crystal's structure and ground state.", "The moments on plutonium are the spins alone, without the orbital moment, which opposes the spin and is usually as large or larger. The real moments on plutonium, and their order, may be quite different, or they may vanish.", "With spin–orbit coupling a gap in r²SCAN+U is usually too narrow, so it needn't be nearer the real one than the gap without.", "r²SCAN+U can choose the wrong magnetic order, or give one to a crystal that really has none."], "structure": {"cell": {"a": 8.316}, "sites": [["K", "8c", 0.25, 0.25, 0.25], ["In", "4a", 0, 0, 0], ["Pu", "4b", 0.5, 0.5, 0.5], ["O", "24e", 0.2594, 0, 0]], "relaxed_in": "r²SCAN+U (U = 1 eV on Pu)", "starting_structure": "a calculated one from the Alexandria database"}, "values": {"is_altermagnet": false, "largest_spin_moment_within_a_sphere_μB": 1.25}, "ground_state": {"method": "r²SCAN+U", "program": "dft", "energy_above_hull_meV_per_atom": 34, "magnetic_order": "antiferromagnetic"}, "notes_on_the_results": {"notes": ["In the calculated order, spins are opposed in 2/3 of the Pu–Pu pairs at 5.88 Å and in none at 8.32 Å. The real crystal's pattern can be another.", "It isn't an altermagnet, since a translation takes one spin's atoms to the other's, which makes the two spins' bands the same at every k-point. None of the orders that were searched is one."]}}